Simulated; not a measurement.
{"formula": "FrAsP2O8", "space_group": "P-3", "property": "refractive index and optical absorption", "method": {"name": "r²SCAN by independent particles, moved to HSE06's gap, without excitons, local fields, phonons or spin–orbit coupling", "program": "dft", "known_error": "In our tests on 54 crystals with direct gaps over 1.2 eV, it missed the refractive index measured below the gap by 3% on average, while Abbe numbers were about a quarter too high, and absorption near the edge was often only half the measured."}, "notes": ["Coordinates of k are in the reciprocal axes of the conventional cell.", "The remaining notes are on the crystal's structure and ground state.", "Nearly all the compounds of Fr from which the hull is built are copies of like elements' compounds, so a missing competing phase is likelier than usual.", "The gap in r²SCAN is typically 20 to 30% too narrow, by our tests."], "values": {"refractive_index_at_long_wavelengths": 1.65, "electronic_permittivity": 2.74, "refractive_index_at_589_nm": 1.67, "refractive_index_at_589_nm_by_polarisation": {"across c": 1.66, "along c": 1.7}, "birefringence_at_long_wavelengths": 0.037, "birefringence_at_589_nm": 0.042, "abbe_number": 56, "onset_of_direct_absorption_at_1_per_μm_eV": 5.7, "onset_above_band_gap_eV": 0.28, "onset_of_direct_absorption_at_10_per_μm_eV": 5.82, "direct_absorption_at_589_nm_per_μm": 0, "efficiency_of_an_ideal_solar_cell_0.5_μm_thick_by_direct_absorption_percent": 0.0}, "structure": {"cell": {"a": 4.673, "c": 9.487}, "sites": [["Fr", "1a", 0, 0, 0], ["As", "1b", 0, 0, 0.5], ["P", "2d", "1/3", "2/3", 0.3283], ["O", "2d", "1/3", "2/3", 0.1723], ["O", "6g", 0.0457, 0.3341, 0.3871]], "relaxed_in": "r²SCAN", "starting_structure": "a guess, made by putting other elements into another crystal's structure, with its cell estimated from like compounds, by learned potentials and a fit to DFT's volumes"}, "ground_state": {"method": "r²SCAN", "program": "dft", "energy_above_hull_meV_per_atom": 0, "magnetic_order": "none"}, "notes_on_the_results": {"notes": ["Every transition is moved up by 1.25 eV, which makes the least direct gap 5.56 eV, as in HSE06. The band gap in HSE06 is 5.43 eV, and without phonons nothing is absorbed between the two.", "The transition across r²SCAN's least direct gap, at a point near k = (0, 0, 0.2), is weak: its Kane energy 2|p|²/m is 0.04 eV, as a mean over polarisations (0.06 across c and 0.00 along c). That is summed over the 2 transitions within about 0.03 eV of the lowest. The first transition at that point whose mean Kane energy is 1 eV or more lies 1.38 eV higher.", "Some polarisation reaches 1 per μm at 5.65 eV, and at 5.80 eV all of them do, a spread of 0.15 eV. By axis, it is first reached at 5.80 eV across c and 5.65 eV along c.", "Up to 13 eV, the mean ε₂, smoothed by 0.1 eV, has 5 peaks, of which the lowest in energy and the most prominent are 2.0 at 6.0 eV, 1.2 at 6.9 eV, 2.1 at 10.4 eV and 3.5 at 12.5 eV.", "Spin–orbit coupling, which is left out, narrows the band gap by 0.08 eV, but hardly changes the least direct one.", "The onsets share the error of HSE06's gap. In our tests on crystals other than halides to which it gave 4 to 6 eV, HSE06 missed 14 measured band gaps by 0.4 eV on average, nearly always too narrow, and 28 edges of absorption by as much, either way."]}, "run_times": {"this_property": ["HSE06 single point with band energies (12 atoms, 32 k-points, bands at 2 k-points): 20 s on 16 vCPUs (Intel Xeon).", "r²SCAN single point with independent-particle optics, 2 runs (12 atoms, 108 k-points): 19 s (1 k-point for the optics, 22 empty bands) and 13 min (39 empty bands, k·p interpolation between the k-points) on 4 vCPUs (Intel Xeon).", "Together these used 57 vCPU-minutes."]}}